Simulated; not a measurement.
{"material": "CoSi₂ on AlP(110)", "family": "semiconductors under one contact", "design": {"semiconductor": "AlP", "face": "(110)", "contact": "CoSi2"}, "name": "CoSi₂ on AlP(110)", "semiconductor": "AlP", "semiconductor_face": "(110)", "contact": "CoSi2", "contact_structure": "fluorite type", "contact_space_group": "Fm-3m", "spin": "none, so any magnetic order is left out", "terminating_element": null, "segregated_element": null, "method": "Periodic cells of alternating semiconductor and contact, each with two interfaces and its own orientation of the contact, which takes the strain. The learned potential PET-MAD chose each cell's endings and arrangement. Our DFT code then relaxed all but the semiconductor's middle in r²SCAN (PAW, 480 eV). A barrier joins r²SCAN's Fermi level to the bulk's HSE06 band edges through the electrostatic potential in that middle, with spin–orbit coupling in the valence edge. It and the interface energy are means of the cell's two interfaces. The interface energy is against the bulk semiconductor and the strained contact, whose strain energy is the learned potential's, at the chemical potentials given, which are in the middle of any range that is left free, and against the pure element for any added atoms. That with no reservoir has each cell at the potentials that favour it least, of those that the two crystals allow. A relaxation has settled once its forces are under 0.12 eV/Å and the next step promises under 0.03 eV, or once they are under 0.35 eV/Å and two steps have gained under 0.03 eV.", "check_against_measurements": {"summary": "The calculated electron barriers were compared with 84 published values, for cleanly laid metals and a few silicides on 16 semiconductors, and their difference between two semiconductors under one contact was 0.42 eV off (root mean square), or 0.38 eV without two partly finished cases. Diamond, SiC, GaN and ZnO were then set aside, as their barriers had been 0.6 to 1.2 eV off in separate checks of changing the contact, and on the other eleven it was 0.30 eV off, against 0.58 eV for predicting none, with barriers that were 0.16 eV too low on average, and nearly 0.4 eV on ZnS, ZnTe and CdTe. The difference between two contacts on one III–V crystal was worse than predicting none, and so was that between two nitrides or other such compounds on Si or Ge. On Ge, counting a later comparison, six of the seven contacts that were calculated under 0.35 eV measure 0.49 to 0.60. The ordered alloys, InAs, GaSb, AlSb, AlP, BP, BAs, BeTe, CdSe, the polar faces of CdS, compound contacts on any of these but Si and Ge, hole barriers, interface energies and the effect of changing the face are unchecked.", "properties": {"electron barrier": {"bar": "missed, with an error in a change of 0.42 eV, against a bar of 0.40 and 1.50 for predicting no change, once two partly finished cases are counted", "least_change_taken_as_resolved": "0.45 eV"}}, "failed": {"a barrier's change between two contacts on one III–V crystal": "an error in a change of 0.22 eV, against a bar of 0.40 and 0.17 for predicting no change", "a barrier's change between two nitrides or other such compounds on Si or Ge": "an error in a change of 0.36 eV, against a bar of 0.40 and 0.26 for predicting no change"}}, "notes": ["every interface is clean and at 0 K; the search lets the outer 3 to 4 Å of each crystal mix, which for a reactive metal can take up most or all of the contact, as that may be only 11 Å thick", "the search is short and can miss the lowest arrangement, and the barriers have no image lowering or band bending", "the k-mesh is shifted to leave out the zone's centre, so states at a band's very edge aren't sampled; a negative barrier means that the Fermi level lies in the band, and its size is rough", "VASP supplied the band edges' small steps from the k-mesh to the true extrema, and the spin–orbit shift"], "electron_barrier_eV": 0.83, "hole_barrier_eV": 1.42, "hse06_band_gap_eV": 2.26, "interface_energy_J_per_m2": 1.51, "interface_energy_with_no_reservoir_J_per_m2": 1.78, "values_are": "means over the cells", "cells_without_a_result": 0, "barrier_standard_error_eV": 0.07, "barrier_standard_error_is": "from these cells' scatter", "chemical_potentials_against_the_elements_eV": {"Al": -0.75, "P": -0.75, "Co": -0.62, "Si": -0.31}, "cells": [{"contact_face": "(110)", "contact_strains_percent": [2.9, 2.9], "area_angstrom2": 42.3, "formula": "Al30Co16P30Si32", "electron_barrier_eV": 0.72, "hole_barrier_eV": 1.54, "interface_energy_J_per_m2": 1.17, "k_mesh": [4, 4, 1], "largest_force_eV_per_angstrom": 0.029, "relaxation_settled": true, "thickest_mixed_layer_angstrom": 0.0, "contact_atoms": 48, "contact_atoms_over_3.6_angstrom_from_the_semiconductors": 32, "structure_from_the_learned_potential": {"lattice_angstrom": [[3.869, 5.472, 0.0], [-3.869, 5.472, 0.0], [1.922, 2.703, 43.588]], "species": ["Si", "Si", "Si", "Si", "Co", "Co", "Si", "Si", "Si", "Si", "Co", "Co", "P", "P", "Al", "Al", "Al", "Al", "P", "P", "P", "P", "Al", "Al", "Al", "Al", "P", "P", "Al", "P", "Al", "P", "Al", "P", "Al", "P", "Al", "P", "Al", "P", "Al", "P", "Al", "P", "Al", "P", "Al", "P", "Al", "P", "Al", "P", "Al", "P", "Al", "P", "P", "P", "Al", "Al", "Al", "Al", "P", "P", "P", "P", "Al", "Al", "Al", "Al", "P", "P", "Co", "Co", "Si", "Si", "Si", "Si", "Co", "Co", "Si", "Si", "Si", "Si", "Co", "Co", "Si", "Si", "Si", "Si", "Co", "Co", "Si", "Si", "Si", "Si", "Co", "Co", "Si", "Si", "Si", "Si", "Co", "Co", "Si", "Si", "Si", "Si"], "cartesian_positions_angstrom": [[-0.884, 7.197, -17.254], [-0.884, 1.725, -17.254], [3.022, 4.514, -17.241], [-0.847, 4.514, -17.241], [1.069, 5.86, -17.2], [-2.801, 5.86, -17.2], [1.113, 4.369, -15.494], [-2.756, 4.369, -15.494], [1.062, 7.298, -15.466], [1.062, 1.826, -15.466], [-0.814, 8.602, -15.348], [-0.814, 3.13, -15.348], [2.455, 7.13, -13.7], [-1.415, 7.13, -13.7], [-0.611, 4.898, -13.697], [3.258, 4.898, -13.697], [-1.895, 8.193, -11.609], [1.974, 8.193, -11.609], [0.029, 4.106, -11.571], [0.029, 9.578, -11.57], [-1.932, 6.833, -9.68], [1.936, 6.833, -9.68], [0.004, 5.48, -9.654], [0.004, 10.952, -9.654], [-1.928, 8.212, -7.738], [1.942, 8.212, -7.738], [0.007, 4.103, -7.734], [0.007, 9.575, -7.734], [-3.866, 5.474, -5.796], [-1.931, 6.84, -5.811], [0.004, 5.474, -5.796], [1.939, 6.84, -5.811], [1.935, 2.736, -3.869], [0.0, 9.576, -3.869], [1.935, 8.208, -3.869], [0.0, 4.104, -3.869], [-3.869, 5.472, -1.935], [-1.935, 6.84, -1.935], [0.0, 5.472, -1.935], [1.935, 6.84, -1.935], [1.935, 2.736, 0.0], [0.0, 9.576, 0.0], [-1.935, 2.736, 0.0], [0.0, 4.104, 0.0], [-3.869, 5.472, 1.935], [-1.935, 6.84, 1.935], [0.0, 5.472, 1.935], [1.935, 6.84, 1.935], [-1.935, 8.208, 3.869], [0.0, 9.576, 3.869], [-1.935, 2.736, 3.869], [0.0, 4.104, 3.869], [-3.872, 5.47, 5.798], [-1.937, 6.835, 5.809], [-0.002, 5.47, 5.798], [1.932, 6.836, 5.809], [-0.004, 4.095, 7.734], [-0.004, 9.568, 7.734], [-1.939, 8.204, 7.738], [1.93, 8.204, 7.738], [-0.012, 5.471, 9.654], [-0.012, 10.942, 9.655], [-1.949, 6.823, 9.678], [1.921, 6.823, 9.678], [0.007, 9.562, 11.566], [0.007, 4.091, 11.566], [-1.918, 8.179, 11.61], [1.952, 8.179, 11.609], [-0.622, 4.883, 13.695], [3.247, 4.883, 13.695], [-1.432, 7.113, 13.696], [2.437, 7.113, 13.696], [-0.829, 3.112, 15.344], [-0.829, 8.584, 15.344], [1.045, 1.806, 15.462], [1.045, 7.278, 15.462], [1.099, 4.35, 15.489], [-2.77, 4.35, 15.489], [1.056, 5.839, 17.196], [-2.813, 5.839, 17.196], [3.008, 4.493, 17.24], [-0.861, 4.493, 17.24], [-0.898, 7.176, 17.249], [-0.898, 1.704, 17.249], [-0.878, 3.1, 19.07], [-0.878, 8.572, 19.07], [-2.808, 4.426, 19.06], [1.062, 4.426, 19.06], [1.057, 7.25, 19.062], [1.057, 1.778, 19.062], [1.056, 5.832, 20.887], [-2.813, 5.832, 20.886], [-0.876, 7.14, 20.884], [-0.876, 1.668, 20.884], [-0.876, 4.531, 20.885], [2.993, 4.531, 20.885], [-0.878, 3.094, 22.696], [-0.878, 8.566, 22.696], [-2.811, 4.401, 22.7], [1.058, 4.401, 22.7], [1.059, 7.265, 22.701], [1.059, 1.793, 22.701], [1.056, 5.829, 24.512], [-2.814, 5.829, 24.512], [-0.874, 7.154, 24.522], [-0.874, 1.682, 24.522], [-0.878, 4.508, 24.525], [2.991, 4.508, 24.525]]}, "structure_relaxed_in_r2scan": {"lattice_angstrom": [[3.869, 5.472, 0.0], [-3.869, 5.472, 0.0], [1.906, 2.7, 43.626]], "species": ["Si", "Si", "Si", "Si", "Co", "Co", "Si", "Si", "Si", "Si", "Co", "Co", "P", "P", "Al", "Al", "Al", "Al", "P", "P", "P", "P", "Al", "Al", "Al", "Al", "P", "P", "Al", "P", "Al", "P", "Al", "P", "Al", "P", "Al", "P", "Al", "P", "Al", "P", "Al", "P", "Al", "P", "Al", "P", "Al", "P", "Al", "P", "Al", "P", "Al", "P", "P", "P", "Al", "Al", "Al", "Al", "P", "P", "P", "P", "Al", "Al", "Al", "Al", "P", "P", "Co", "Co", "Si", "Si", "Si", "Si", "Co", "Co", "Si", "Si", "Si", "Si", "Co", "Co", "Si", "Si", "Si", "Si", "Co", "Co", "Si", "Si", "Si", "Si", "Co", "Co", "Si", "Si", "Si", "Si", "Co", "Co", "Si", "Si", "Si", "Si"], "cartesian_positions_angstrom": [[-0.867, 7.212, -17.262], [-0.867, 1.74, -17.262], [3.036, 4.519, -17.258], [-0.834, 4.519, -17.258], [1.083, 5.872, -17.2], [-2.786, 5.872, -17.2], [1.137, 4.385, -15.489], [-2.732, 4.385, -15.489], [1.08, 7.328, -15.473], [1.08, 1.856, -15.473], [-0.794, 8.62, -15.368], [-0.794, 3.148, -15.368], [2.446, 7.124, -13.7], [-1.423, 7.124, -13.7], [-0.612, 4.898, -13.7], [3.257, 4.898, -13.7], [-1.924, 8.174, -11.618], [1.945, 8.174, -11.618], [-0.002, 4.089, -11.572], [-0.002, 9.561, -11.572], [-1.95, 6.823, -9.677], [1.919, 6.823, -9.677], [-0.013, 5.47, -9.665], [-0.013, 10.942, -9.665], [-1.933, 8.204, -7.747], [1.937, 8.204, -7.747], [0.002, 4.099, -7.738], [0.002, 9.57, -7.738], [-3.867, 5.469, -5.805], [-1.933, 6.839, -5.807], [0.002, 5.469, -5.805], [1.936, 6.839, -5.807], [1.935, 2.736, -3.869], [0.0, 9.576, -3.869], [1.935, 8.208, -3.869], [0.0, 4.104, -3.869], [-3.869, 5.472, -1.935], [-1.935, 6.84, -1.935], [0.0, 5.472, -1.935], [1.935, 6.84, -1.935], [1.935, 2.736, 0.0], [0.0, 9.576, 0.0], [-1.935, 2.736, 0.0], [0.0, 4.104, 0.0], [-3.869, 5.472, 1.935], [-1.935, 6.84, 1.935], [0.0, 5.472, 1.935], [1.935, 6.84, 1.935], [-1.935, 8.208, 3.869], [0.0, 9.576, 3.869], [-1.935, 2.736, 3.869], [0.0, 4.104, 3.869], [-3.873, 5.466, 5.805], [-1.939, 6.835, 5.804], [-0.004, 5.466, 5.805], [1.931, 6.835, 5.804], [-0.008, 4.091, 7.733], [-0.008, 9.563, 7.733], [-1.942, 8.197, 7.743], [1.927, 8.197, 7.743], [-0.026, 5.46, 9.659], [-0.026, 10.932, 9.66], [-1.962, 6.812, 9.67], [1.907, 6.811, 9.67], [-0.017, 9.546, 11.563], [-0.017, 4.075, 11.562], [-1.939, 8.161, 11.609], [1.93, 8.161, 11.609], [-0.629, 4.878, 13.69], [3.24, 4.878, 13.69], [-1.441, 7.103, 13.688], [2.429, 7.103, 13.688], [-0.813, 3.125, 15.354], [-0.813, 8.597, 15.354], [1.061, 1.834, 15.459], [1.061, 7.305, 15.459], [1.119, 4.361, 15.474], [-2.75, 4.361, 15.474], [1.063, 5.848, 17.185], [-2.806, 5.848, 17.185], [3.015, 4.494, 17.244], [-0.854, 4.494, 17.244], [-0.887, 7.185, 17.244], [-0.887, 1.713, 17.244], [-0.872, 3.099, 19.075], [-0.872, 8.571, 19.075], [-2.807, 4.431, 19.059], [1.062, 4.431, 19.059], [1.064, 7.251, 19.058], [1.064, 1.779, 19.058], [1.065, 5.84, 20.893], [-2.804, 5.84, 20.893], [-0.867, 7.142, 20.886], [-0.867, 1.67, 20.886], [-0.872, 4.533, 20.889], [2.997, 4.533, 20.889], [-0.871, 3.102, 22.714], [-0.871, 8.574, 22.714], [-2.803, 4.403, 22.719], [1.066, 4.403, 22.719], [1.06, 7.266, 22.722], [1.06, 1.794, 22.722], [1.057, 5.829, 24.533], [-2.812, 5.829, 24.533], [-0.878, 7.162, 24.547], [-0.878, 1.69, 24.547], [-0.876, 4.508, 24.553], [2.994, 4.508, 24.553]]}}, {"contact_face": "(100)", "contact_strains_percent": [2.9, -2.9], "area_angstrom2": 84.7, "formula": "Al60Co38P61Si60", "electron_barrier_eV": 0.94, "hole_barrier_eV": 1.31, "interface_energy_J_per_m2": 1.67, "k_mesh": [4, 2, 1], "largest_force_eV_per_angstrom": 0.061, "relaxation_settled": true, "thickest_mixed_layer_angstrom": 0.0, "contact_atoms": 98, "contact_atoms_over_3.6_angstrom_from_the_semiconductors": 60, "structure_from_the_learned_potential": {"lattice_angstrom": [[7.738, 0.0, 0.0], [0.0, 10.944, 0.0], [-1.788, 4.076, 43.518]], "species": ["Co", "Co", "Co", "Co", "Co", "Co", "Si", "Si", "Si", "Si", "Si", "Si", "Si", "Si", "Si", "Si", "Si", "Si", "Co", "Co", "Co", "Co", "Co", "Co", "Co", "Al", "Al", "P", "P", "P", "P", "Al", "Al", "P", "Al", "Al", "P", "Al", "Al", "P", "P", "P", "P", "Al", "Al", "P", "P", "Al", "Al", "Al", "Al", "Al", "Al", "P", "P", "P", "P", "Al", "P", "Al", "P", "Al", "P", "Al", "P", "Al", "P", "Al", "P", "Al", "P", "Al", "P", "Al", "P", "Al", "P", "Al", "P", "Al", "P", "Al", "P", "Al", "P", "Al", "P", "Al", "P", "Al", "P", "Al", "P", "Al", "P", "Al", "P", "Al", "P", "Al", "P", "Al", "P", "Al", "P", "Al", "P", "Al", "P", "Al", "P", "Al", "P", "P", "P", "P", "P", "Al", "Al", "Al", "Al", "Al", "Al", "P", "P", "Al", "Al", "P", "P", "P", "Al", "P", "P", "Al", "P", "Al", "Al", "Al", "Al", "P", "P", "P", "Al", "Al", "P", "P", "Co", "Co", "Co", "Co", "Co", "Co", "Co", "Si", "Si", "Si", "Si", "Si", "Si", "Si", "Si", "Si", "Si", "Si", "Si", "Co", "Co", "Co", "Co", "Co", "Co", "Si", "Si", "Si", "Si", "Si", "Si", "Si", "Si", "Si", "Si", "Si", "Si", "Co", "Co", "Co", "Co", "Co", "Co", "Si", "Si", "Si", "Si", "Si", "Si", "Si", "Si", "Si", "Si", "Si", "Si", "Co", "Co", "Co", "Co", "Co", "Co", "Si", "Si", "Si", "Si", "Si", "Si", "Si", "Si", "Si", "Si", "Si", "Si"], "cartesian_positions_angstrom": [[3.879, 4.608, -17.872], [0.01, 4.648, -17.833], [0.008, 8.273, -17.651], [3.879, 1.057, -17.556], [3.879, 8.289, -17.618], [0.01, 1.023, -17.523], [5.815, 4.627, -16.606], [1.945, 4.627, -16.606], [1.867, 8.229, -16.395], [5.892, 8.228, -16.392], [3.88, 6.326, -16.416], [5.818, 1.057, -16.266], [1.942, 1.057, -16.265], [3.88, 10.19, -16.287], [7.749, 2.926, -16.261], [3.88, 2.915, -16.272], [7.748, 6.403, -16.299], [7.749, 10.088, -16.197], [3.878, 8.234, -15.039], [1.998, 6.288, -15.063], [5.758, 6.286, -15.062], [5.806, 3.021, -15.027], [1.953, 3.02, -15.027], [5.791, 10.013, -14.922], [1.967, 10.015, -14.922], [7.744, 4.798, -14.127], [3.879, 4.646, -14.111], [5.713, 8.048, -13.796], [2.046, 8.046, -13.794], [1.947, 1.164, -13.718], [5.808, 1.165, -13.716], [7.748, 10.601, -13.504], [3.88, 10.599, -13.454], [0.012, 4.024, -11.81], [1.942, 2.626, -11.725], [5.819, 2.627, -11.724], [3.881, 4.002, -11.77], [5.803, 8.355, -11.455], [1.953, 8.355, -11.454], [7.748, 9.649, -11.369], [3.879, 9.674, -11.322], [5.812, 6.76, -9.733], [1.942, 6.76, -9.732], [0.008, 5.388, -9.803], [3.877, 5.391, -9.791], [1.934, 1.444, -9.65], [5.82, 1.444, -9.65], [7.746, 11.042, -9.523], [3.877, 11.07, -9.496], [1.941, 8.166, -7.766], [5.808, 8.166, -7.766], [1.936, 2.79, -7.721], [5.814, 2.79, -7.721], [7.744, 4.146, -7.767], [3.875, 4.138, -7.765], [0.006, 9.544, -7.707], [3.875, 9.55, -7.697], [0.002, -0.004, -5.792], [5.806, 6.838, -5.808], [0.003, 5.48, -5.808], [5.808, 1.373, -5.814], [3.872, -0.001, -5.786], [1.939, 6.838, -5.808], [3.872, 5.477, -5.809], [1.937, 1.373, -5.815], [1.935, 2.736, -3.869], [0.0, 9.576, -3.869], [1.935, 8.208, -3.869], [0.0, 4.104, -3.869], [5.804, 2.736, -3.869], [3.869, 9.576, -3.869], [5.804, 8.208, -3.869], [3.869, 4.104, -3.869], [3.869, 5.472, -1.935], [1.935, 1.368, -1.935], [3.869, 10.944, -1.935], [1.935, 6.84, -1.935], [0.0, 5.472, -1.935], [5.804, 1.368, -1.935], [0.0, 10.944, -1.935], [5.804, 6.84, -1.935], [5.804, 8.208, 0.0], [3.869, 4.104, 0.0], [5.804, 2.736, 0.0], [3.869, 9.576, 0.0], [1.935, 8.208, 0.0], [0.0, 4.104, 0.0], [1.935, 2.736, 0.0], [0.0, 9.576, 0.0], [0.0, 0.0, 1.935], [5.804, 6.84, 1.935], [0.0, 5.472, 1.935], [5.804, 1.368, 1.935], [3.869, 0.0, 1.935], [1.935, 6.84, 1.935], [3.869, 5.472, 1.935], [1.935, 1.368, 1.935], [1.935, 2.736, 3.869], [0.0, 9.576, 3.869], [1.935, 8.208, 3.869], [0.0, 4.104, 3.869], [5.804, 2.736, 3.869], [3.869, 9.576, 3.869], [5.804, 8.208, 3.869], [3.869, 4.104, 3.869], [3.87, 5.473, 5.789], [1.934, 1.366, 5.813], [3.86, -0.004, 5.81], [1.93, 6.842, 5.807], [-0.002, 5.462, 5.81], [5.798, 1.352, 5.8], [0.001, 0.008, 5.802], [5.807, 6.85, 5.811], [3.877, 4.048, 7.677], [-0.002, 4.047, 7.724], [3.846, 9.605, 7.767], [0.004, 9.646, 7.771], [5.811, 8.279, 7.71], [1.904, 8.238, 7.727], [5.808, 2.68, 7.757], [1.938, 2.689, 7.779], [3.88, 5.552, 9.471], [7.677, 5.449, 9.616], [5.811, 6.861, 9.574], [1.895, 6.78, 9.579], [3.885, 10.908, 9.766], [0.02, 10.933, 9.789], [5.807, 1.346, 9.752], [1.954, 1.372, 9.809], [3.862, 4.342, 11.422], [1.905, 3.035, 11.515], [0.068, 9.378, 11.601], [3.917, 9.411, 11.615], [2.003, 8.019, 11.57], [7.578, 4.164, 11.606], [5.847, 8.05, 11.607], [5.592, 2.767, 11.636], [4.003, 5.414, 13.53], [0.121, 5.498, 13.574], [4.55, 1.616, 13.543], [2.11, 6.981, 13.763], [5.931, 7.009, 13.783], [3.909, 10.165, 13.893], [0.377, 9.881, 13.894], [2.096, 3.072, 13.876], [0.088, 1.279, 14.103], [2.06, 4.954, 15.012], [5.861, 5.149, 15.11], [2.166, 8.79, 15.148], [5.934, 8.816, 15.149], [3.968, 3.103, 15.124], [2.08, 1.352, 15.215], [5.917, 1.396, 15.229], [0.117, 5.066, 16.299], [0.168, 8.782, 16.355], [4.053, 8.784, 16.431], [3.984, 5.146, 16.381], [0.15, 1.36, 16.49], [2.089, 6.903, 16.448], [5.954, 6.956, 16.467], [6.01, 3.297, 16.45], [5.967, 10.534, 16.627], [2.121, 10.489, 16.648], [4.001, 1.304, 16.594], [2.015, 3.234, 16.538], [0.155, 6.908, 17.703], [4.001, 3.278, 17.716], [4.022, 6.909, 17.754], [0.146, 3.247, 17.747], [0.172, 10.526, 17.891], [4.049, 10.506, 17.965], [5.937, 3.254, 19.014], [5.994, 10.54, 19.194], [5.971, 6.887, 19.06], [2.093, 3.253, 19.054], [2.09, 10.536, 19.196], [2.077, 6.888, 19.055], [4.023, 5.07, 19.136], [4.025, 1.475, 19.206], [4.028, 8.661, 19.246], [0.154, 5.08, 19.118], [0.155, 1.455, 19.212], [0.16, 8.676, 19.208], [2.093, 1.494, 20.492], [2.087, 8.66, 20.52], [2.086, 5.051, 20.422], [5.955, 1.506, 20.488], [5.967, 8.663, 20.519], [5.958, 5.038, 20.417], [4.028, 1.488, 21.792], [4.03, 8.682, 21.803], [4.027, 5.044, 21.696], [0.156, 1.489, 21.788], [0.16, 8.683, 21.799], [0.154, 5.042, 21.694], [2.091, 3.282, 21.917], [2.091, 10.559, 21.825], [2.091, 6.833, 21.862], [5.961, 3.281, 21.929], [5.961, 10.566, 21.822], [5.963, 6.83, 21.863], [0.158, 10.586, 23.114], [0.15, 6.789, 23.148], [0.157, 3.31, 23.222], [4.019, 10.582, 23.114], [4.031, 6.79, 23.146], [4.022, 3.312, 23.222], [2.091, 10.585, 24.408], [2.093, 6.825, 24.402], [2.092, 3.281, 24.53], [5.96, 10.577, 24.397], [5.962, 6.836, 24.446], [5.961, 3.285, 24.538], [0.17, 1.44, 24.539], [0.146, 8.704, 24.406], [0.146, 5.075, 24.665], [4.013, 1.439, 24.538], [4.039, 8.702, 24.408], [4.037, 5.076, 24.665]]}, "structure_relaxed_in_r2scan": {"lattice_angstrom": [[7.738, 0.0, 0.0], [0.0, 10.944, 0.0], [-1.784, 4.116, 43.52]], "species": ["Co", "Co", "Co", "Co", "Co", "Co", "Si", "Si", "Si", "Si", "Si", "Si", "Si", "Si", "Si", "Si", "Si", "Si", "Co", "Co", "Co", "Co", "Co", "Co", "Co", "Al", "Al", "P", "P", "P", "P", "Al", "Al", "P", "Al", "Al", "P", "Al", "Al", "P", "P", "P", "P", "Al", "Al", "P", "P", "Al", "Al", "Al", "Al", "Al", "Al", "P", "P", "P", "P", "Al", "P", "Al", "P", "Al", "P", "Al", "P", "Al", "P", "Al", "P", "Al", "P", "Al", "P", "Al", "P", "Al", "P", "Al", "P", "Al", "P", "Al", "P", "Al", "P", "Al", "P", "Al", "P", "Al", "P", "Al", "P", "Al", "P", "Al", "P", "Al", "P", "Al", "P", "Al", "P", "Al", "P", "Al", "P", "Al", "P", "Al", "P", "Al", "P", "P", "P", "P", "P", "Al", "Al", "Al", "Al", "Al", "Al", "P", "P", "Al", "Al", "P", "P", "P", "Al", "P", "P", "Al", "P", "Al", "Al", "Al", "Al", "P", "P", "P", "Al", "Al", "P", "P", "Co", "Co", "Co", "Co", "Co", "Co", "Co", "Si", "Si", "Si", "Si", "Si", "Si", "Si", "Si", "Si", "Si", "Si", "Si", "Co", "Co", "Co", "Co", "Co", "Co", "Si", "Si", "Si", "Si", "Si", "Si", "Si", "Si", "Si", "Si", "Si", "Si", "Co", "Co", "Co", "Co", "Co", "Co", "Si", "Si", "Si", "Si", "Si", "Si", "Si", "Si", "Si", "Si", "Si", "Si", "Co", "Co", "Co", "Co", "Co", "Co", "Si", "Si", "Si", "Si", "Si", "Si", "Si", "Si", "Si", "Si", "Si", "Si"], "cartesian_positions_angstrom": [[3.876, 4.513, -17.833], [0.008, 4.555, -17.788], [0.006, 8.258, -17.629], [3.875, 1.063, -17.527], [3.875, 8.264, -17.622], [0.004, 1.032, -17.486], [5.804, 4.586, -16.588], [1.949, 4.587, -16.587], [1.872, 8.198, -16.365], [5.877, 8.198, -16.366], [3.876, 6.303, -16.443], [5.805, 1.06, -16.244], [1.943, 1.058, -16.244], [3.874, 10.148, -16.303], [7.743, 2.895, -16.154], [3.874, 2.873, -16.17], [7.748, 6.359, -16.331], [7.745, 10.074, -16.216], [3.878, 8.209, -15.042], [1.995, 6.253, -15.077], [5.759, 6.252, -15.079], [5.796, 3.055, -14.925], [1.949, 3.045, -14.933], [5.792, 10.0, -14.926], [1.959, 9.998, -14.924], [7.745, 4.886, -14.08], [3.872, 4.68, -14.074], [5.73, 8.013, -13.811], [2.026, 8.012, -13.81], [1.941, 1.132, -13.726], [5.81, 1.131, -13.73], [7.744, 10.574, -13.527], [3.875, 10.588, -13.473], [0.006, 4.08, -11.792], [1.933, 2.679, -11.789], [5.814, 2.685, -11.794], [3.872, 4.053, -11.752], [5.804, 8.334, -11.461], [1.941, 8.335, -11.461], [7.742, 9.63, -11.393], [3.873, 9.641, -11.353], [5.807, 6.768, -9.717], [1.938, 6.769, -9.716], [0.003, 5.404, -9.78], [3.872, 5.406, -9.769], [1.93, 1.456, -9.711], [5.815, 1.457, -9.715], [7.741, 11.049, -9.566], [3.873, 11.073, -9.545], [1.938, 8.187, -7.771], [5.805, 8.187, -7.771], [1.934, 2.779, -7.753], [5.809, 2.778, -7.755], [7.741, 4.136, -7.767], [3.872, 4.13, -7.764], [0.002, 9.568, -7.723], [3.872, 9.572, -7.717], [0.001, 0.0, -5.797], [5.804, 6.846, -5.813], [0.001, 5.48, -5.812], [5.806, 1.38, -5.826], [3.871, 0.002, -5.794], [1.937, 6.846, -5.813], [3.87, 5.477, -5.812], [1.935, 1.379, -5.825], [1.935, 2.736, -3.869], [0.0, 9.576, -3.869], [1.935, 8.208, -3.869], [0.0, 4.104, -3.869], [5.804, 2.736, -3.869], [3.869, 9.576, -3.869], [5.804, 8.208, -3.869], [3.869, 4.104, -3.869], [3.869, 5.472, -1.935], [1.935, 1.368, -1.935], [3.869, 10.944, -1.935], [1.935, 6.84, -1.935], [0.0, 5.472, -1.935], [5.804, 1.368, -1.935], [0.0, 10.944, -1.935], [5.804, 6.84, -1.935], [5.804, 8.208, 0.0], [3.869, 4.104, 0.0], [5.804, 2.736, 0.0], [3.869, 9.576, 0.0], [1.935, 8.208, 0.0], [0.0, 4.104, 0.0], [1.935, 2.736, 0.0], [0.0, 9.576, 0.0], [0.0, 0.0, 1.935], [5.804, 6.84, 1.935], [0.0, 5.472, 1.935], [5.804, 1.368, 1.935], [3.869, 0.0, 1.935], [1.935, 6.84, 1.935], [3.869, 5.472, 1.935], [1.935, 1.368, 1.935], [1.935, 2.736, 3.869], [0.0, 9.576, 3.869], [1.935, 8.208, 3.869], [0.0, 4.104, 3.869], [5.804, 2.736, 3.869], [3.869, 9.576, 3.869], [5.804, 8.208, 3.869], [3.869, 4.104, 3.869], [3.872, 5.471, 5.795], [1.936, 1.37, 5.815], [3.863, -0.002, 5.811], [1.932, 6.843, 5.806], [0.0, 5.463, 5.813], [5.802, 1.355, 5.801], [0.005, 0.007, 5.806], [5.808, 6.851, 5.813], [3.882, 4.049, 7.687], [0.002, 4.054, 7.731], [3.852, 9.605, 7.768], [0.01, 9.643, 7.777], [5.816, 8.277, 7.718], [1.912, 8.237, 7.728], [5.815, 2.682, 7.761], [1.94, 2.693, 7.788], [3.893, 5.547, 9.49], [7.684, 5.444, 9.634], [5.821, 6.865, 9.59], [1.904, 6.777, 9.579], [3.888, 10.918, 9.761], [0.028, 10.932, 9.796], [5.817, 1.346, 9.748], [1.958, 1.379, 9.812], [3.875, 4.331, 11.444], [1.911, 3.026, 11.532], [0.07, 9.38, 11.606], [3.91, 9.435, 11.61], [2.012, 8.02, 11.562], [7.583, 4.161, 11.624], [5.834, 8.07, 11.617], [5.61, 2.756, 11.645], [3.998, 5.43, 13.536], [0.125, 5.506, 13.586], [4.533, 1.6, 13.498], [2.086, 6.971, 13.738], [5.931, 7.001, 13.767], [3.79, 10.243, 13.856], [0.44, 9.884, 13.885], [2.125, 3.07, 13.898], [0.074, 1.253, 14.128], [2.066, 4.958, 15.021], [5.86, 5.161, 15.13], [2.181, 8.777, 15.133], [5.946, 8.833, 15.137], [3.966, 3.064, 15.117], [2.021, 1.365, 15.23], [5.909, 1.382, 15.206], [0.124, 5.073, 16.336], [0.178, 8.785, 16.323], [4.056, 8.791, 16.408], [3.971, 5.117, 16.406], [0.122, 1.376, 16.526], [2.091, 6.896, 16.452], [5.969, 6.977, 16.48], [6.005, 3.294, 16.449], [5.967, 10.539, 16.629], [2.127, 10.481, 16.64], [3.973, 1.293, 16.587], [1.999, 3.229, 16.524], [0.163, 6.94, 17.697], [3.992, 3.255, 17.706], [4.034, 6.926, 17.729], [0.137, 3.266, 17.773], [0.181, 10.497, 17.882], [4.057, 10.486, 17.952], [5.926, 3.243, 19.031], [5.997, 10.527, 19.189], [5.97, 6.904, 19.055], [2.083, 3.245, 19.068], [2.099, 10.521, 19.194], [2.091, 6.9, 19.047], [4.021, 5.069, 19.115], [4.024, 1.46, 19.213], [4.027, 8.659, 19.26], [0.149, 5.097, 19.114], [0.153, 1.448, 19.212], [0.161, 8.68, 19.236], [2.092, 1.471, 20.499], [2.088, 8.668, 20.528], [2.087, 5.053, 20.412], [5.955, 1.477, 20.495], [5.968, 8.674, 20.528], [5.95, 5.046, 20.413], [4.025, 1.472, 21.808], [4.028, 8.692, 21.815], [4.018, 5.034, 21.689], [0.153, 1.475, 21.804], [0.159, 8.696, 21.815], [0.152, 5.037, 21.684], [2.086, 3.279, 21.906], [2.098, 10.55, 21.851], [2.088, 6.832, 21.844], [5.96, 3.278, 21.909], [5.968, 10.557, 21.854], [5.961, 6.834, 21.844], [0.164, 10.576, 23.154], [0.147, 6.78, 23.134], [0.152, 3.326, 23.231], [4.029, 10.572, 23.155], [4.035, 6.779, 23.131], [4.024, 3.321, 23.226], [2.094, 10.564, 24.442], [2.093, 6.825, 24.373], [2.09, 3.301, 24.542], [5.965, 10.567, 24.444], [5.959, 6.833, 24.416], [5.957, 3.301, 24.55], [0.165, 1.444, 24.545], [0.145, 8.683, 24.424], [0.146, 5.09, 24.688], [4.019, 1.444, 24.545], [4.039, 8.68, 24.425], [4.033, 5.089, 24.685]]}}, {"contact_face": "(110)", "contact_strains_percent": [2.9, 2.9], "area_angstrom2": 63.5, "formula": "Al45Co24P45Si48", "electron_barrier_eV": 0.7, "hole_barrier_eV": 1.55, "interface_energy_J_per_m2": 1.43, "k_mesh": [4, 4, 1], "largest_force_eV_per_angstrom": 0.098, "relaxation_settled": true, "thickest_mixed_layer_angstrom": 0.0, "contact_atoms": 72, "contact_atoms_over_3.6_angstrom_from_the_semiconductors": 54, "structure_from_the_learned_potential": {"lattice_angstrom": [[3.869, 5.472, 0.0], [-7.738, 5.472, 0.0], [4.49, 0.888, 43.921]], "species": ["Si", "Si", "Co", "Co", "Si", "Si", "Si", "Si", "Co", "Si", "Si", "Co", "Si", "Si", "Si", "Co", "Co", "Si", "P", "P", "Al", "P", "Al", "Al", "Al", "Al", "Al", "P", "P", "P", "P", "P", "P", "Al", "Al", "Al", "Al", "Al", "Al", "P", "P", "P", "Al", "P", "Al", "P", "Al", "P", "Al", "P", "Al", "P", "Al", "P", "Al", "P", "Al", "P", "Al", "P", "Al", "P", "Al", "P", "Al", "P", "Al", "P", "Al", "P", "Al", "P", "Al", "P", "Al", "P", "Al", "P", "Al", "P", "Al", "P", "Al", "P", "P", "P", "P", "Al", "Al", "Al", "Al", "Al", "Al", "P", "P", "P", "P", "P", "P", "Al", "Al", "Al", "Al", "Al", "P", "Al", "P", "P", "Si", "Co", "Co", "Si", "Si", "Si", "Co", "Si", "Si", "Co", "Si", "Si", "Si", "Si", "Co", "Co", "Si", "Si", "Co", "Co", "Co", "Si", "Si", "Si", "Si", "Si", "Si", "Co", "Co", "Co", "Si", "Si", "Si", "Si", "Si", "Si", "Co", "Co", "Co", "Si", "Si", "Si", "Si", "Si", "Si", "Co", "Co", "Co", "Si", "Si", "Si", "Si", "Si", "Si"], "cartesian_positions_angstrom": [[-1.423, 9.193, -17.467], [-2.568, 4.691, -17.449], [-3.321, 10.581, -17.471], [-1.988, 6.953, -17.422], [1.179, 1.903, -17.419], [-3.932, 8.33, -17.411], [-0.093, 5.564, -17.361], [2.529, 6.497, -17.348], [-0.713, 3.274, -17.306], [-3.357, 6.479, -15.753], [-5.791, 5.54, -15.751], [-3.939, 4.237, -15.689], [-4.587, 10.04, -15.644], [0.681, 3.811, -15.609], [-0.698, 7.491, -15.59], [-5.277, 7.8, -15.585], [1.191, 6.019, -15.505], [-2.111, 2.885, -15.506], [-1.791, 1.511, -13.61], [-1.924, 6.825, -13.576], [0.003, 5.455, -13.555], [-5.647, 6.923, -13.536], [-3.909, 5.251, -13.536], [-3.742, 11.056, -13.486], [-1.954, 8.214, -11.635], [-1.94, 2.749, -11.596], [-5.776, 8.25, -11.602], [0.015, 4.109, -11.627], [-3.848, 9.616, -11.618], [-3.869, 4.058, -11.533], [-1.936, 6.838, -9.702], [1.952, 6.83, -9.683], [-5.787, 6.86, -9.679], [0.004, 5.476, -9.679], [-3.841, 10.952, -9.657], [-3.869, 5.479, -9.64], [-1.93, 8.205, -7.744], [-1.926, 2.738, -7.74], [-5.797, 8.22, -7.733], [0.005, 4.109, -7.746], [-3.858, 9.578, -7.736], [-3.865, 4.096, -7.728], [-3.867, 5.473, -5.794], [-1.933, 6.839, -5.812], [0.006, 0.003, -5.796], [-5.799, 6.844, -5.809], [0.002, 5.474, -5.799], [-1.93, 1.367, -5.811], [-1.935, 8.208, -3.869], [-3.869, 4.104, -3.869], [1.935, 2.736, -3.869], [-3.869, 9.576, -3.869], [-1.935, 2.736, -3.869], [0.0, 4.104, -3.869], [-3.869, 5.472, -1.935], [-1.935, 6.84, -1.935], [0.0, 0.0, -1.935], [-5.804, 6.84, -1.935], [0.0, 5.472, -1.935], [-1.935, 1.368, -1.935], [-1.935, 8.208, 0.0], [-3.869, 4.104, 0.0], [1.935, 2.736, 0.0], [-3.869, 9.576, 0.0], [-1.935, 2.736, 0.0], [0.0, 4.104, 0.0], [-3.869, 5.472, 1.935], [-1.935, 6.84, 1.935], [0.0, 0.0, 1.935], [-5.804, 6.84, 1.935], [0.0, 5.472, 1.935], [-1.935, 1.368, 1.935], [-1.935, 8.208, 3.869], [-3.869, 4.104, 3.869], [1.935, 2.736, 3.869], [-3.869, 9.576, 3.869], [-1.935, 2.736, 3.869], [0.0, 4.104, 3.869], [-3.874, 5.47, 5.802], [-1.935, 6.835, 5.809], [-0.004, -0.003, 5.796], [-5.808, 6.834, 5.809], [0.001, 5.472, 5.798], [-1.935, 1.368, 5.807], [-3.877, 9.559, 7.726], [0.001, 4.096, 7.734], [-3.875, 4.099, 7.745], [-1.938, 2.739, 7.734], [-1.938, 8.2, 7.742], [-5.811, 8.194, 7.745], [-3.886, 10.937, 9.64], [0.012, 5.466, 9.658], [-3.88, 5.461, 9.681], [1.935, 6.846, 9.677], [-1.933, 6.816, 9.683], [-5.821, 6.822, 9.699], [-3.891, 9.511, 11.53], [0.002, 4.126, 11.615], [-3.876, 4.09, 11.627], [-1.927, 2.76, 11.6], [-1.961, 8.202, 11.598], [-5.843, 8.195, 11.633], [0.108, 5.563, 13.484], [-3.934, 10.701, 13.534], [2.069, 6.904, 13.532], [-3.891, 5.439, 13.552], [-5.821, 6.804, 13.575], [-1.814, 6.958, 13.609], [-2.138, 8.336, 15.506], [-2.705, 5.997, 15.503], [-1.433, 2.308, 15.582], [-4.587, 7.467, 15.59], [-3.21, 3.79, 15.608], [-0.745, 4.547, 15.643], [-3.965, 9.69, 15.685], [1.923, 5.521, 15.748], [0.486, 0.984, 15.75], [-0.736, 8.723, 17.302], [-1.366, 6.475, 17.346], [-3.986, 5.541, 17.362], [-0.084, 2.835, 17.408], [1.154, 7.351, 17.416], [-5.88, 6.93, 17.417], [0.524, 5.089, 17.465], [-2.589, 10.143, 17.445], [2.42, 3.698, 17.464], [-1.395, 2.354, 19.246], [-2.681, 6.002, 19.208], [-3.942, 9.655, 19.253], [0.507, 0.976, 19.248], [-0.823, 4.612, 19.263], [-2.055, 8.264, 19.202], [-4.542, 7.398, 19.25], [1.902, 5.568, 19.252], [-3.298, 3.735, 19.2], [-0.743, 8.738, 21.033], [-5.895, 6.921, 21.064], [0.551, 5.091, 21.06], [1.128, 7.351, 21.051], [-4.017, 5.53, 21.037], [2.435, 3.708, 21.062], [-0.03, 2.835, 21.052], [-1.335, 6.478, 21.037], [-2.609, 10.134, 21.064], [-3.961, 9.652, 22.88], [-1.384, 2.36, 22.854], [-2.678, 6.001, 22.854], [-2.089, 8.261, 22.856], [0.502, 0.973, 22.881], [-0.802, 4.616, 22.862], [-3.266, 3.744, 22.856], [-4.556, 7.39, 22.882], [1.915, 5.576, 22.862], [0.571, 5.092, 24.657], [-0.752, 8.736, 24.668], [-5.906, 6.915, 24.711], [2.462, 3.703, 24.715], [1.149, 7.359, 24.671], [-4.049, 5.522, 24.652], [-2.653, 10.12, 24.718], [-0.03, 2.836, 24.67], [-1.324, 6.478, 24.664]]}, "structure_relaxed_in_r2scan": {"lattice_angstrom": [[3.869, 5.472, 0.0], [-7.738, 5.472, 0.0], [4.503, 0.899, 43.982]], "species": ["Si", "Si", "Co", "Co", "Si", "Si", "Si", "Si", "Co", "Si", "Si", "Co", "Si", "Si", "Si", "Co", "Co", "Si", "P", "P", "Al", "P", "Al", "Al", "Al", "Al", "Al", "P", "P", "P", "P", "P", "P", "Al", "Al", "Al", "Al", "Al", "Al", "P", "P", "P", "Al", "P", "Al", "P", "Al", "P", "Al", "P", "Al", "P", "Al", "P", "Al", "P", "Al", "P", "Al", "P", "Al", "P", "Al", "P", "Al", "P", "Al", "P", "Al", "P", "Al", "P", "Al", "P", "Al", "P", "Al", "P", "Al", "P", "Al", "P", "Al", "P", "P", "P", "P", "Al", "Al", "Al", "Al", "Al", "Al", "P", "P", "P", "P", "P", "P", "Al", "Al", "Al", "Al", "Al", "P", "Al", "P", "P", "Si", "Co", "Co", "Si", "Si", "Si", "Co", "Si", "Si", "Co", "Si", "Si", "Si", "Si", "Co", "Co", "Si", "Si", "Co", "Co", "Co", "Si", "Si", "Si", "Si", "Si", "Si", "Co", "Co", "Co", "Si", "Si", "Si", "Si", "Si", "Si", "Co", "Co", "Co", "Si", "Si", "Si", "Si", "Si", "Si", "Co", "Co", "Co", "Si", "Si", "Si", "Si", "Si", "Si"], "cartesian_positions_angstrom": [[-1.432, 9.181, -17.48], [-2.582, 4.671, -17.456], [-3.32, 10.589, -17.486], [-1.997, 6.938, -17.429], [1.186, 1.901, -17.435], [-3.935, 8.317, -17.416], [-0.088, 5.564, -17.385], [2.5, 6.464, -17.359], [-0.716, 3.258, -17.291], [-3.377, 6.458, -15.776], [-5.808, 5.517, -15.74], [-3.966, 4.228, -15.694], [-4.581, 10.04, -15.644], [0.699, 3.784, -15.634], [-0.716, 7.46, -15.601], [-5.269, 7.796, -15.58], [1.166, 5.984, -15.522], [-2.168, 2.85, -15.547], [-1.79, 1.513, -13.614], [-1.939, 6.851, -13.588], [0.025, 5.529, -13.519], [-5.644, 6.882, -13.526], [-3.899, 5.234, -13.55], [-3.748, 11.036, -13.482], [-1.943, 8.217, -11.638], [-1.928, 2.757, -11.602], [-5.774, 8.252, -11.612], [0.024, 4.12, -11.62], [-3.845, 9.615, -11.597], [-3.859, 4.065, -11.53], [-1.931, 6.844, -9.697], [1.96, 6.841, -9.684], [-5.786, 6.867, -9.679], [0.012, 5.488, -9.683], [-3.839, 10.959, -9.66], [-3.866, 5.487, -9.65], [-1.928, 8.207, -7.75], [-1.926, 2.742, -7.747], [-5.795, 8.222, -7.74], [0.007, 4.116, -7.747], [-3.855, 9.584, -7.733], [-3.864, 4.106, -7.729], [-3.867, 5.475, -5.8], [-1.932, 6.843, -5.808], [0.006, 0.005, -5.801], [-5.799, 6.848, -5.806], [0.002, 5.475, -5.806], [-1.93, 1.372, -5.808], [-1.935, 8.208, -3.869], [-3.869, 4.104, -3.869], [1.935, 2.736, -3.869], [-3.869, 9.576, -3.869], [-1.935, 2.736, -3.869], [0.0, 4.104, -3.869], [-3.869, 5.472, -1.935], [-1.935, 6.84, -1.935], [0.0, 0.0, -1.935], [-5.804, 6.84, -1.935], [0.0, 5.472, -1.935], [-1.935, 1.368, -1.935], [-1.935, 8.208, 0.0], [-3.869, 4.104, 0.0], [1.935, 2.736, 0.0], [-3.869, 9.576, 0.0], [-1.935, 2.736, 0.0], [0.0, 4.104, 0.0], [-3.869, 5.472, 1.935], [-1.935, 6.84, 1.935], [0.0, 0.0, 1.935], [-5.804, 6.84, 1.935], [0.0, 5.472, 1.935], [-1.935, 1.368, 1.935], [-1.935, 8.208, 3.869], [-3.869, 4.104, 3.869], [1.935, 2.736, 3.869], [-3.869, 9.576, 3.869], [-1.935, 2.736, 3.869], [0.0, 4.104, 3.869], [-3.874, 5.471, 5.806], [-1.937, 6.839, 5.805], [-0.005, -0.001, 5.799], [-5.808, 6.838, 5.806], [-0.001, 5.473, 5.8], [-1.937, 1.371, 5.804], [-3.878, 9.569, 7.723], [-0.0, 4.101, 7.728], [-3.876, 4.108, 7.744], [-1.941, 2.741, 7.738], [-1.939, 8.205, 7.743], [-5.811, 8.198, 7.748], [-3.889, 10.948, 9.643], [0.006, 5.473, 9.653], [-3.878, 5.477, 9.68], [1.928, 6.853, 9.676], [-1.93, 6.829, 9.677], [-5.822, 6.83, 9.692], [-3.89, 9.517, 11.514], [-0.008, 4.119, 11.584], [-3.878, 4.11, 11.616], [-1.943, 2.762, 11.609], [-1.956, 8.216, 11.594], [-5.843, 8.198, 11.634], [0.072, 5.536, 13.467], [-3.927, 10.677, 13.534], [2.054, 6.849, 13.522], [-3.886, 5.495, 13.531], [-5.85, 6.834, 13.588], [-1.828, 6.964, 13.595], [-2.174, 8.316, 15.522], [-2.723, 5.983, 15.515], [-1.422, 2.313, 15.555], [-4.596, 7.454, 15.595], [-3.209, 3.773, 15.604], [-0.754, 4.552, 15.629], [-3.979, 9.686, 15.672], [1.935, 5.502, 15.712], [0.484, 0.976, 15.752], [-0.737, 8.72, 17.283], [-1.388, 6.454, 17.344], [-3.979, 5.549, 17.368], [-0.075, 2.837, 17.379], [1.166, 7.362, 17.415], [-5.884, 6.924, 17.417], [0.539, 5.107, 17.438], [-2.609, 10.123, 17.437], [2.435, 3.698, 17.464], [-1.38, 2.383, 19.223], [-2.676, 5.996, 19.216], [-3.939, 9.652, 19.257], [0.507, 0.992, 19.244], [-0.796, 4.644, 19.258], [-2.041, 8.276, 19.194], [-4.546, 7.377, 19.246], [1.894, 5.562, 19.249], [-3.311, 3.716, 19.195], [-0.743, 8.733, 21.05], [-5.891, 6.919, 21.069], [0.562, 5.101, 21.071], [1.157, 7.382, 21.046], [-3.999, 5.55, 21.06], [2.447, 3.726, 21.077], [-0.042, 2.81, 21.066], [-1.344, 6.462, 21.047], [-2.618, 10.108, 21.08], [-3.96, 9.655, 22.909], [-1.382, 2.356, 22.881], [-2.664, 6.006, 22.891], [-2.072, 8.287, 22.904], [0.518, 0.998, 22.906], [-0.776, 4.636, 22.886], [-3.269, 3.726, 22.868], [-4.568, 7.372, 22.899], [1.904, 5.55, 22.894], [0.583, 5.09, 24.715], [-0.733, 8.759, 24.721], [-5.898, 6.916, 24.748], [2.486, 3.714, 24.769], [1.167, 7.379, 24.719], [-4.037, 5.554, 24.698], [-2.664, 10.098, 24.763], [-0.044, 2.818, 24.712], [-1.313, 6.472, 24.697]]}}, {"contact_face": "(100)", "contact_strains_percent": [2.9, -2.9], "area_angstrom2": 84.7, "formula": "Al60Co37P62Si60", "electron_barrier_eV": 0.97, "hole_barrier_eV": 1.29, "interface_energy_J_per_m2": 1.78, "k_mesh": [6, 2, 1], "largest_force_eV_per_angstrom": 0.112, "relaxation_settled": true, "thickest_mixed_layer_angstrom": 0.0, "contact_atoms": 97, "contact_atoms_over_3.6_angstrom_from_the_semiconductors": 60, "structure_from_the_learned_potential": {"lattice_angstrom": [[0.0, 5.472, 0.0], [-15.477, 0.0, 0.0], [1.64, -0.044, 43.349]], "species": ["Co", "Co", "Co", "Co", "Co", "Co", "Si", "Si", "Si", "Si", "Si", "Si", "Si", "Si", "Si", "Si", "Si", "Si", "Co", "Co", "Co", "Co", "Co", "Co", "Co", "P", "P", "Al", "Al", "P", "P", "Al", "Al", "P", "Al", "Al", "Al", "P", "P", "Al", "P", "P", "P", "Al", "P", "Al", "P", "Al", "Al", "Al", "Al", "Al", "Al", "P", "P", "P", "P", "Al", "P", "Al", "P", "Al", "P", "Al", "P", "Al", "P", "Al", "P", "Al", "P", "Al", "P", "Al", "P", "Al", "P", "Al", "P", "Al", "P", "Al", "P", "Al", "P", "Al", "P", "Al", "P", "Al", "P", "Al", "P", "Al", "P", "Al", "P", "Al", "P", "Al", "P", "Al", "P", "Al", "P", "Al", "P", "Al", "P", "Al", "P", "Al", "P", "P", "P", "P", "P", "Al", "Al", "Al", "Al", "Al", "Al", "Al", "Al", "P", "P", "P", "P", "P", "P", "P", "P", "Al", "Al", "Al", "Al", "Al", "Al", "Al", "Al", "P", "P", "P", "P", "P", "P", "Co", "Co", "Co", "Co", "Co", "Co", "Si", "Si", "Si", "Si", "Si", "Si", "Si", "Si", "Si", "Si", "Si", "Si", "Co", "Co", "Co", "Co", "Co", "Co", "Si", "Si", "Si", "Si", "Si", "Si", "Si", "Si", "Si", "Si", "Si", "Si", "Co", "Co", "Co", "Co", "Co", "Co", "Si", "Si", "Si", "Si", "Si", "Si", "Si", "Si", "Si", "Si", "Si", "Si", "Co", "Co", "Co", "Co", "Co", "Co", "Si", "Si", "Si", "Si", "Si", "Si", "Si", "Si", "Si", "Si", "Si", "Si"], "cartesian_positions_angstrom": [[-6.328, 3.227, -17.709], [-3.767, 0.486, -17.725], [-1.115, 3.232, -17.684], [-11.395, 3.256, -17.604], [-13.995, 0.472, -17.633], [-8.853, 0.497, -17.606], [-2.477, 1.839, -16.519], [-4.981, 1.954, -16.435], [-10.123, 1.876, -16.324], [-2.484, 4.62, -16.413], [-12.719, 1.877, -16.337], [-4.989, 4.511, -16.38], [-7.517, 1.842, -16.314], [-15.287, 4.643, -16.31], [-15.303, 1.751, -16.303], [-7.532, 4.597, -16.274], [-12.703, 4.581, -16.244], [-10.125, 4.617, -16.2], [-1.172, 3.176, -15.138], [-6.077, 0.513, -15.103], [-8.814, 3.156, -14.987], [-3.671, 3.189, -15.045], [-1.372, 0.499, -15.016], [-11.45, 0.639, -14.945], [-14.031, 3.149, -14.977], [-5.03, 1.858, -13.799], [-9.767, 1.529, -13.764], [-8.003, 5.403, -13.776], [-3.661, 5.26, -13.736], [-13.363, 1.414, -13.652], [-2.302, 1.963, -13.667], [-12.566, 4.534, -13.653], [-15.217, 4.91, -13.642], [-7.722, 4.108, -11.779], [-9.696, 2.727, -11.724], [-5.673, 2.868, -11.7], [-13.501, 2.557, -11.528], [-11.653, 4.023, -11.551], [-3.804, 4.3, -11.548], [-1.968, 2.825, -11.468], [-15.417, 4.004, -11.47], [-9.662, 1.362, -9.759], [-5.819, 1.446, -9.77], [-7.724, 5.481, -9.783], [-1.911, 1.379, -9.614], [-11.593, 5.453, -9.666], [-13.538, 1.286, -9.574], [-15.473, 5.435, -9.601], [-3.881, 5.574, -9.604], [-9.644, 2.718, -7.788], [-5.823, 2.758, -7.776], [-13.526, 2.734, -7.705], [-1.937, 2.755, -7.693], [-7.738, 4.137, -7.804], [-11.577, 4.082, -7.739], [-3.882, 4.12, -7.735], [-15.471, 4.09, -7.675], [-11.586, -0.007, -5.807], [-13.525, 1.357, -5.787], [-7.737, -0.005, -5.823], [-9.659, 1.375, -5.826], [-3.886, 0.005, -5.795], [-5.814, 1.382, -5.832], [0.004, 0.014, -5.778], [-1.944, 1.361, -5.789], [-9.673, 2.736, -3.869], [-11.608, 4.104, -3.869], [-5.804, 2.736, -3.869], [-7.738, 4.104, -3.869], [-1.935, 2.736, -3.869], [-3.869, 4.104, -3.869], [-13.542, 2.736, -3.869], [0.0, 4.104, -3.869], [-7.738, 0.0, -1.935], [-9.673, 1.368, -1.935], [-3.869, 0.0, -1.935], [-5.804, 1.368, -1.935], [0.0, 0.0, -1.935], [-1.935, 1.368, -1.935], [-11.608, 0.0, -1.935], [-13.542, 1.368, -1.935], [-5.804, 2.736, 0.0], [-7.738, 4.104, 0.0], [-1.935, 2.736, 0.0], [-3.869, 4.104, 0.0], [-13.542, 2.736, 0.0], [0.0, 4.104, 0.0], [-9.673, 2.736, 0.0], [-11.608, 4.104, 0.0], [-3.869, 0.0, 1.935], [-5.804, 1.368, 1.935], [0.0, 0.0, 1.935], [-1.935, 1.368, 1.935], [-11.608, 0.0, 1.935], [-13.542, 1.368, 1.935], [-7.738, 0.0, 1.935], [-9.673, 1.368, 1.935], [-1.935, 2.736, 3.869], [-3.869, 4.104, 3.869], [-13.542, 2.736, 3.869], [0.0, 4.104, 3.869], [-9.673, 2.736, 3.869], [-11.608, 4.104, 3.869], [-5.804, 2.736, 3.869], [-7.738, 4.104, 3.869], [-0.014, -0.001, 5.804], [-1.936, 1.384, 5.836], [-11.615, 0.001, 5.794], [-13.553, 1.363, 5.805], [-7.736, -0.0, 5.797], [-9.675, 1.359, 5.799], [-3.859, 0.002, 5.802], [-5.797, 1.363, 5.802], [-11.619, 4.08, 7.709], [-7.734, 4.079, 7.713], [-3.865, 4.116, 7.742], [-0.012, 4.113, 7.745], [-5.793, 2.735, 7.732], [-13.56, 2.733, 7.737], [-9.677, 2.724, 7.731], [-1.94, 2.744, 7.799], [-11.626, 5.444, 9.63], [-7.728, 5.448, 9.631], [-3.86, 5.515, 9.656], [-0.027, 5.516, 9.657], [-9.677, 1.274, 9.617], [-5.814, 1.355, 9.661], [-13.546, 1.35, 9.668], [-1.943, 1.42, 9.791], [-11.571, 3.988, 11.479], [-7.768, 4.024, 11.504], [-3.889, 4.143, 11.551], [0.002, 4.168, 11.563], [-13.582, 2.74, 11.579], [-5.798, 2.727, 11.586], [-9.641, 2.532, 11.579], [-1.94, 2.759, 11.801], [-11.208, 4.521, 13.71], [-8.374, 4.496, 13.712], [-4.166, 4.999, 13.725], [-15.237, 5.043, 13.747], [-5.656, 1.647, 13.738], [-13.892, 1.745, 13.768], [-8.744, 1.587, 13.755], [-11.02, 1.662, 13.854], [-0.741, 1.834, 13.869], [-3.341, 1.827, 13.892], [-7.171, 0.577, 15.0], [-12.507, 0.506, 15.019], [-9.805, 3.142, 15.019], [-2.029, 0.497, 15.065], [-4.618, 3.132, 15.124], [-14.981, 3.15, 15.156], [-8.482, 4.566, 16.342], [-5.929, 4.56, 16.344], [-11.128, 4.555, 16.354], [-3.335, 4.562, 16.369], [-0.78, 4.565, 16.408], [-13.686, 4.543, 16.412], [-11.122, 1.801, 16.405], [-8.495, 1.833, 16.427], [-3.335, 1.806, 16.449], [-0.775, 1.809, 16.476], [-5.928, 1.858, 16.466], [-13.686, 1.844, 16.492], [-9.807, 0.442, 17.667], [-2.069, 3.178, 17.734], [-4.647, 0.452, 17.72], [-12.355, 3.185, 17.742], [-7.24, 3.212, 17.734], [-14.959, 0.45, 17.772], [-0.77, 4.541, 19.062], [-13.653, 1.821, 19.084], [-5.938, 4.57, 19.045], [-3.358, 1.816, 19.066], [-11.076, 4.567, 19.054], [-8.519, 1.816, 19.046], [-13.655, 4.551, 19.066], [-11.076, 1.806, 19.063], [-3.358, 4.561, 19.043], [-0.769, 1.834, 19.082], [-8.522, 4.576, 19.051], [-5.943, 1.824, 19.056], [-2.062, 0.447, 20.376], [-14.944, 3.188, 20.397], [-7.233, 0.458, 20.383], [-4.653, 3.19, 20.37], [-12.365, 0.444, 20.395], [-9.796, 3.187, 20.382], [-0.762, 1.809, 21.696], [-13.65, 4.547, 21.723], [-5.945, 1.839, 21.703], [-3.358, 4.558, 21.686], [-11.077, 1.817, 21.717], [-8.515, 4.564, 21.718], [-13.651, 1.822, 21.722], [-11.077, 4.554, 21.725], [-3.358, 1.819, 21.684], [-0.763, 4.566, 21.7], [-8.516, 1.821, 21.719], [-5.947, 4.546, 21.698], [-2.063, 3.185, 23.009], [-14.946, 0.45, 23.042], [-7.237, 3.19, 23.045], [-4.66, 0.451, 23.005], [-12.353, 3.176, 23.058], [-9.798, 0.454, 23.063], [-0.768, 4.546, 24.33], [-13.651, 1.809, 24.375], [-5.954, 4.588, 24.354], [-3.382, 1.842, 24.297], [-11.066, 4.539, 24.39], [-8.502, 1.819, 24.387], [-13.654, 4.553, 24.361], [-11.064, 1.837, 24.399], [-3.382, 4.531, 24.308], [-0.77, 1.826, 24.31], [-8.5, 4.573, 24.397], [-5.955, 1.791, 24.352]]}, "structure_relaxed_in_r2scan": {"lattice_angstrom": [[0.0, 5.472, 0.0], [-15.477, 0.0, 0.0], [1.659, -0.038, 43.368]], "species": ["Co", "Co", "Co", "Co", "Co", "Co", "Si", "Si", "Si", "Si", "Si", "Si", "Si", "Si", "Si", "Si", "Si", "Si", "Co", "Co", "Co", "Co", "Co", "Co", "Co", "P", "P", "Al", "Al", "P", "P", "Al", "Al", "P", "Al", "Al", "Al", "P", "P", "Al", "P", "P", "P", "Al", "P", "Al", "P", "Al", "Al", "Al", "Al", "Al", "Al", "P", "P", "P", "P", "Al", "P", "Al", "P", "Al", "P", "Al", "P", "Al", "P", "Al", "P", "Al", "P", "Al", "P", "Al", "P", "Al", "P", "Al", "P", "Al", "P", "Al", "P", "Al", "P", "Al", "P", "Al", "P", "Al", "P", "Al", "P", "Al", "P", "Al", "P", "Al", "P", "Al", "P", "Al", "P", "Al", "P", "Al", "P", "Al", "P", "Al", "P", "Al", "P", "P", "P", "P", "P", "Al", "Al", "Al", "Al", "Al", "Al", "Al", "Al", "P", "P", "P", "P", "P", "P", "P", "P", "Al", "Al", "Al", "Al", "Al", "Al", "Al", "Al", "P", "P", "P", "P", "P", "P", "Co", "Co", "Co", "Co", "Co", "Co", "Si", "Si", "Si", "Si", "Si", "Si", "Si", "Si", "Si", "Si", "Si", "Si", "Co", "Co", "Co", "Co", "Co", "Co", "Si", "Si", "Si", "Si", "Si", "Si", "Si", "Si", "Si", "Si", "Si", "Si", "Co", "Co", "Co", "Co", "Co", "Co", "Si", "Si", "Si", "Si", "Si", "Si", "Si", "Si", "Si", "Si", "Si", "Si", "Co", "Co", "Co", "Co", "Co", "Co", "Si", "Si", "Si", "Si", "Si", "Si", "Si", "Si", "Si", "Si", "Si", "Si"], "cartesian_positions_angstrom": [[-6.333, 3.214, -17.676], [-3.782, 0.476, -17.679], [-1.123, 3.226, -17.665], [-11.421, 3.264, -17.599], [-14.005, 0.478, -17.648], [-8.855, 0.504, -17.626], [-2.48, 1.852, -16.488], [-4.99, 1.961, -16.397], [-10.114, 1.887, -16.344], [-2.49, 4.588, -16.391], [-12.734, 1.875, -16.376], [-4.999, 4.482, -16.341], [-7.533, 1.83, -16.276], [-15.277, 4.641, -16.303], [-15.315, 1.747, -16.305], [-7.551, 4.603, -16.265], [-12.708, 4.614, -16.248], [-10.156, 4.661, -16.216], [-1.132, 3.194, -15.137], [-6.072, 0.499, -15.087], [-8.886, 3.196, -14.977], [-3.649, 3.171, -15.021], [-1.355, 0.484, -15.024], [-11.466, 0.701, -14.941], [-13.986, 3.143, -14.977], [-5.026, 1.851, -13.78], [-9.741, 1.5, -13.773], [-7.969, 5.387, -13.792], [-3.672, 5.248, -13.746], [-13.37, 1.393, -13.641], [-2.31, 1.934, -13.675], [-12.52, 4.547, -13.657], [-15.184, 4.913, -13.653], [-7.723, 4.106, -11.775], [-9.687, 2.717, -11.733], [-5.669, 2.862, -11.692], [-13.514, 2.553, -11.544], [-11.651, 4.001, -11.556], [-3.808, 4.294, -11.558], [-1.984, 2.814, -11.49], [-15.426, 4.001, -11.49], [-9.661, 1.357, -9.766], [-5.818, 1.441, -9.765], [-7.721, 5.476, -9.783], [-1.91, 1.378, -9.625], [-11.597, 5.449, -9.686], [-13.544, 1.285, -9.586], [-15.48, 5.43, -9.615], [-3.877, 5.57, -9.62], [-9.647, 2.716, -7.795], [-5.82, 2.754, -7.779], [-13.527, 2.732, -7.715], [-1.936, 2.753, -7.706], [-7.738, 4.133, -7.805], [-11.579, 4.085, -7.748], [-3.881, 4.12, -7.741], [-15.472, 4.088, -7.684], [-11.585, -0.009, -5.813], [-13.524, 1.359, -5.789], [-7.737, -0.006, -5.827], [-9.66, 1.376, -5.827], [-3.884, 0.002, -5.801], [-5.811, 1.382, -5.829], [0.005, 0.012, -5.786], [-1.943, 1.363, -5.792], [-9.673, 2.736, -3.869], [-11.608, 4.104, -3.869], [-5.804, 2.736, -3.869], [-7.738, 4.104, -3.869], [-1.935, 2.736, -3.869], [-3.869, 4.104, -3.869], [-13.542, 2.736, -3.869], [0.0, 4.104, -3.869], [-7.738, 0.0, -1.935], [-9.673, 1.368, -1.935], [-3.869, 0.0, -1.935], [-5.804, 1.368, -1.935], [0.0, 0.0, -1.935], [-1.935, 1.368, -1.935], [-11.608, 0.0, -1.935], [-13.542, 1.368, -1.935], [-5.804, 2.736, 0.0], [-7.738, 4.104, 0.0], [-1.935, 2.736, 0.0], [-3.869, 4.104, 0.0], [-13.542, 2.736, 0.0], [0.0, 4.104, 0.0], [-9.673, 2.736, 0.0], [-11.608, 4.104, 0.0], [-3.869, 0.0, 1.935], [-5.804, 1.368, 1.935], [0.0, 0.0, 1.935], [-1.935, 1.368, 1.935], [-11.608, 0.0, 1.935], [-13.542, 1.368, 1.935], [-7.738, 0.0, 1.935], [-9.673, 1.368, 1.935], [-1.935, 2.736, 3.869], [-3.869, 4.104, 3.869], [-13.542, 2.736, 3.869], [0.0, 4.104, 3.869], [-9.673, 2.736, 3.869], [-11.608, 4.104, 3.869], [-5.804, 2.736, 3.869], [-7.738, 4.104, 3.869], [-0.009, 0.002, 5.808], [-1.93, 1.39, 5.836], [-11.614, 0.005, 5.798], [-13.551, 1.372, 5.808], [-7.731, 0.005, 5.797], [-9.672, 1.362, 5.79], [-3.853, 0.006, 5.804], [-5.791, 1.369, 5.802], [-11.611, 4.094, 7.715], [-7.724, 4.09, 7.714], [-3.855, 4.131, 7.749], [-0.003, 4.126, 7.756], [-5.783, 2.75, 7.728], [-13.549, 2.744, 7.745], [-9.669, 2.739, 7.712], [-1.93, 2.756, 7.797], [-11.609, 5.456, 9.646], [-7.709, 5.468, 9.631], [-3.844, 5.534, 9.667], [-0.013, 5.528, 9.677], [-9.659, 1.289, 9.583], [-5.796, 1.374, 9.652], [-13.531, 1.362, 9.677], [-1.928, 1.442, 9.788], [-11.534, 3.975, 11.482], [-7.727, 4.043, 11.506], [-3.876, 4.174, 11.57], [0.027, 4.18, 11.586], [-13.559, 2.745, 11.589], [-5.764, 2.741, 11.571], [-9.576, 2.568, 11.522], [-1.932, 2.777, 11.803], [-11.164, 4.532, 13.709], [-8.411, 4.494, 13.7], [-4.2, 5.02, 13.753], [-15.216, 5.056, 13.774], [-5.677, 1.67, 13.723], [-13.887, 1.73, 13.777], [-8.86, 1.487, 13.616], [-11.099, 1.649, 13.854], [-0.75, 1.836, 13.831], [-3.353, 1.839, 13.836], [-7.176, 0.596, 14.963], [-12.549, 0.448, 15.031], [-9.792, 3.079, 15.013], [-2.044, 0.503, 15.041], [-4.648, 3.13, 15.12], [-14.962, 3.132, 15.148], [-8.493, 4.54, 16.318], [-5.938, 4.584, 16.338], [-11.12, 4.506, 16.349], [-3.344, 4.548, 16.369], [-0.79, 4.559, 16.391], [-13.701, 4.519, 16.44], [-11.136, 1.77, 16.392], [-8.498, 1.812, 16.421], [-3.339, 1.821, 16.44], [-0.781, 1.808, 16.465], [-5.937, 1.841, 16.459], [-13.687, 1.828, 16.492], [-9.81, 0.416, 17.656], [-2.062, 3.18, 17.73], [-4.646, 0.454, 17.711], [-12.361, 3.165, 17.743], [-7.235, 3.208, 17.719], [-14.968, 0.443, 17.764], [-0.787, 4.552, 19.075], [-13.665, 1.811, 19.09], [-5.942, 4.566, 19.044], [-3.362, 1.823, 19.065], [-11.083, 4.546, 19.055], [-8.526, 1.812, 19.026], [-13.659, 4.543, 19.076], [-11.072, 1.792, 19.056], [-3.356, 4.56, 19.046], [-0.784, 1.821, 19.087], [-8.521, 4.555, 19.052], [-5.939, 1.828, 19.055], [-2.076, 0.454, 20.408], [-14.959, 3.191, 20.407], [-7.238, 0.461, 20.379], [-4.657, 3.202, 20.385], [-12.362, 0.441, 20.408], [-9.794, 3.178, 20.397], [-0.775, 1.823, 21.725], [-13.659, 4.545, 21.731], [-5.951, 1.842, 21.71], [-3.364, 4.548, 21.719], [-11.08, 1.82, 21.734], [-8.519, 4.566, 21.72], [-13.659, 1.826, 21.729], [-11.073, 4.55, 21.732], [-3.365, 1.837, 21.708], [-0.778, 4.556, 21.72], [-8.515, 1.82, 21.73], [-5.95, 4.554, 21.709], [-2.067, 3.192, 23.044], [-14.952, 0.45, 23.044], [-7.239, 3.2, 23.053], [-4.668, 0.459, 23.007], [-12.365, 3.184, 23.057], [-9.791, 0.454, 23.064], [-0.771, 4.553, 24.361], [-13.656, 1.806, 24.388], [-5.942, 4.574, 24.376], [-3.382, 1.818, 24.332], [-11.071, 4.538, 24.393], [-8.506, 1.829, 24.392], [-13.659, 4.559, 24.382], [-11.06, 1.844, 24.395], [-3.387, 4.556, 24.345], [-0.774, 1.822, 24.351], [-8.491, 4.577, 24.403], [-5.94, 1.811, 24.365]]}}], "notes_on_the_results": {"notes": ["the search could add or remove atoms at the chemical potentials given, as if from a reservoir, and the interface energy includes what that gained; had the two crystals been their only source, with pure elements left over, the same cells would give 1.78 J/m², or less if those elements reacted in turn"]}, "run_times": ["structure search with the learned potential PET-MAD, 5 runs (108 to 223 atoms): 435 to 1,347 s each on 16 vCPUs (AMD EPYC, Intel Xeon).", "r²SCAN relaxation in our DFT code, 4 runs (108 to 219 atoms): 68 to 389 s each on 16 vCPUs (AMD EPYC, Intel Xeon).", "r²SCAN single point in our DFT code (108 atoms): 238 s on 16 vCPUs (AMD EPYC).", "r²SCAN single point in our DFT code, 3 runs (162 to 219 atoms): 204 to 394 s each on 16 vCPUs (AMD EPYC, Intel Xeon)."]}